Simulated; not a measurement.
{"formula": "NiSn(SO4)2", "space_group": "C2/m", "property": "magnetic ordering temperature, exchange couplings and magnons", "method": {"name": "r²SCAN+U (U = 2.4 eV on Ni) fit to collinear orders' energies, with a classical Monte Carlo", "program": "The DFT code and UppASD 6.0.2", "known_error": "On oxides and fluorides with a U it was mostly too low, and came within a quarter of the measured ordering temperature for 7 of 9 in our first test but only 1 of 11 in a second, where it gave 0.1 to 2 times the measured one, and it was far too high for a ferromagnetic iodide."}, "notes": ["The couplings are from the energies of collinear orders, with the relaxed crystal held. 10 runs were made, in cells of up to 24 atoms. The k-meshes have 30 to 45 points.", "The Curie–Weiss temperature is much rougher than an ordering temperature, and can have the wrong sign where couplings compete.", "A coupling's neighbours are the number of such pairs that an atom of its first site has, on average.", "With the same couplings, quantum spins S would have mean-field and Curie–Weiss temperatures (S + 1)/S times as large as these classical ones.", "With a U the couplings and magnons may still be too strong. Classical spins order too low, which can hide that in the temperature.", "The values leave out spin–orbit coupling.", "The remaining notes are on the crystal's structure and ground state.", "In our tests on oxides of divalent Mn or Ni, the gap in r²SCAN with a U was mostly too narrow, by up to 1.8 eV.", "r²SCAN+U can choose the wrong magnetic order, or give one to a crystal that really has none."], "caution": "Some of these results are doubtful; see the notes after them.", "values": {"neel_temperature_K": null, "mean_field_temperature_K": 9.1, "curie_weiss_temperature_K": -9.2, "model_keeps_the_order": true, "magnon_bandwidth_meV": 2.4, "fastest_magnon_speed_km_per_s": 1.9, "mean_spins_with_what_they_induce_μB": {"Ni": 2.0}, "chief_couplings": [{"pair": "Ni–Ni", "distance_Å": 4.8, "neighbours": 4, "spins": "half opposed", "J_meV": 0.0}, {"pair": "Ni–Ni", "distance_Å": 5.22, "neighbours": 2, "spins": "opposed", "J_meV": -1.17}, {"pair": "Ni–Ni", "distance_Å": 7.32, "neighbours": 2, "spins": "parallel", "J_meV": -0.01}, {"pair": "Ni–Ni", "distance_Å": 8.54, "neighbours": 4, "spins": "half opposed", "J_meV": 0.0}, {"pair": "Ni–Ni", "distance_Å": 8.99, "neighbours": 4, "spins": "opposed", "J_meV": -0.01}]}, "structure": {"cell": {"a": 8.059, "b": 5.218, "c": 7.318, "beta": 93.63}, "sites": [["Ni", "2a", 0, 0, 0], ["Sn", "2c", 0, 0, 0.5], ["S", "4i", 0.3684, 0, 0.2169], ["O", "4i", 0.246, 0, 0.0626], ["O", "4i", 0.2982, 0, 0.3986], ["O", "8j", 0.0235, 0.2671, 0.7923]], "relaxed_in": "r²SCAN+U (U = 2.4 eV on Ni)", "starting_structure": "a calculated one from the Alexandria database"}, "ground_state": {"method": "r²SCAN+U", "program": "dft", "energy_above_hull_meV_per_atom": 47, "magnetic_order": "antiferromagnetic"}, "notes_on_the_results": {"notes": ["They are fitted to E = −Σ J e·e over pairs of unit vectors, so a positive J favours parallel spins. There are 5 couplings, out to 9.0 Å, which take in those of longer bonds. The fit has no separate term for 2 bonds within that reach. They have as many terms as there are energies, so nothing tests the fit.", "All of one atom's couplings add up to: Ni +2.35 meV. In such a sum each counts as positive where it favours this order. In the model, parallel spins lie 2.4 meV per spin above this order, with the structure held.", "In the model this order is stable against every small turn, so no spiral, canting or other order lies lower.", "In a classical Monte Carlo (UppASD) it orders at 0.46 K, against 9.1 K in mean field. Its couplings of over a twentieth of the strongest join the spins only into chains. The Monte Carlo's figure then rests on what little holds the order together, and on the shape of the sample that was simulated, so it isn't given as a value. Whether and where the real crystal orders would also depend on quantum fluctuations and on the anisotropy, which is left out.", "The magnons are from linear spin-wave theory without anisotropy. The long waves' speed in the slowest direction couldn't be settled."]}, "run_times": {"this_property": ["r²SCAN+U single point, 6 runs (24 atoms, spin-polarised): from 9 s (32 k-points) to 13 s (45 k-points) on 16 vCPUs (AMD EPYC), summing to 61 s.", "r²SCAN+U single point, 4 runs (24 atoms, spin-polarised): from 11 s to 14 s (both of those: 30 k-points) on 4 vCPUs (AMD EPYC), summing to 51 s.", "UppASD, classical Heisenberg Monte Carlo temperature scan with the model's ground state and spin waves (2 spins and 16 couplings per cell, supercells of some thousands of spins): 29 s on 16 vCPUs (AMD EPYC).", "Together these used 27 vCPU-minutes."]}}